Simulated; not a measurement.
{"step": "SiH2I2* → SiHI2* + H*", "face": "Mo₅Si₃(110)", "about": "Part of a network of reactions for the thermal atomic layer deposition of Mo5Si3 on itself. The slab was cut from the crystal at rev-vdW-DF2's lattice (a = 9.661, c = 4.905 Å), and is 6.8 Å thick, with its lowest 39% of atoms held and Si outermost. In rev-vdW-DF2 it had the lowest surface energy of 18 endings of 3 low-index faces that aren't polar, each in its smallest cell, at chemical potentials midway between those of the film's equilibria with its two neighbouring solids. In rev-vdW-DF2's tests of this slab with Cl, CO and an adatom, a finer k-mesh than the energies' moved an energy of adsorption by up to 0.01 eV (0.7%), a wider cell (where the site was the same) by 0.010 eV (0.5%), and more held layers by 0.11 eV (5.8%), where the percentages are of those energies' mean size.", "method": "Plane-wave PAW DFT in our DFT code. rev-vdW-DF2 made the structures and vibrations, from starts that learned potentials proposed, and r²SCAN+rVV10, optB88-vdW and RPBE are single points on those structures. optB88-vdW is close kin to rev-vdW-DF2, so their agreement shows little, and RPBE has no dispersion, so it binds large fragments too weakly. A star marks what is adsorbed. Each fragment is alone in its cell on a clean face, where a film that grows is crowded and rough. Energies are electronic, with no zero-point energy unless they say so. The slab is Mo30Si24, with its lowest 21 atoms held, in a cell of 1.01 nm² by 22.5 Å, with a dipole correction. Its k-mesh is 2×2 shifted for structures and 3×3 for energies, which are extrapolated from a Gaussian smearing of 0.2 eV. Each energy had a search for lower electronic states. rev-vdW-DF2's also tested for a magnet, and the other methods have spin only where it found one. Wavenumbers are with the slab held still, so by the reduced mass the stretch of a bond to one of its atoms is too low, by up to about half where that atom is much the lighter. Reactants and products are each at their lowest found, and apart, from runs that aren't among those timed here. For a metal complex that any cycle doses, a whole silane, H2, O2, O3 and N2O, that is only among the forms in which it lands from the gas. Free molecules and solids were relaxed in rev-vdW-DF2 too, in cells and meshes of their own, and each method has one cutoff for them and the slab. Atoms count as bonded within 1.22 times the sum of their covalent radii plus 0.1 Å, and hollows of different stacking aren't told apart.", "search": "The learned potential PET-MAD began 18 scans and 40 guesses with the bonds half made, and refined the lowest, which it also tried at 24 other places. Another learned potential climbed from 32 copies of the lowest tops. DFT tried 1 of the lowest paths, and a lower one may exist. Moves between sites and conformers are taken to be faster than the step. One calculator jumped between all these structures, which is the likely cause of any warning on its trajectory's energy.", "known_errors": ["Against 15 barriers of small molecules on Ru, Rh, Ir and NiAl, derived from measurements (three are those of functionals that match molecular beams, one of them RPBE), the mean absolute error was 0.41 eV (46% of the mean size) in rev-vdW-DF2, 0.50 (55%) in r²SCAN+rVV10, 0.35 (39%) in optB88-vdW and 0.16 (18%) in RPBE. On average rev-vdW-DF2 put the 7 from the gas 0.56 eV (77%) too low, the 5 splittings on the surface 0.29 eV (31%) too low and the 3 recombinations 0.28 eV (22%) too high. In rev-vdW-DF2, 29 differences between them of over 0.2 eV (0.87 on average) were 58% off, and 86% had the right sign. So rev-vdW-DF2 missed our pass mark (0.2 eV and 25%, with differences under 50% off and 85% right in sign). RPBE met it. Trends between faces are barely tested. No measured case had a halogen, a precursor or a large ligand, or was on Mo or a silicide.", "A random 162 steps were searched again on PET-MAD alone, about three times as hard and from another seed. In rev-vdW-DF2 its top was over 0.1 eV lower (about 14% of a typical barrier) in 24, and that much higher in 11. Only 10 of the lower ones were converged saddles that lead to the products, and those were at most 0.5 eV lower.", "As a test of the program alone, VASP made r²SCAN+rVV10 single points on the same structures for 1099 steps of smaller fragments without spin. Its barriers differed from our DFT code's by a mean 0.004 eV (0.6% of their mean size), and by at most 0.03."], "outcome": "The top is a saddle that was converged on DFT's forces, with a negative curvature along its mode. DFT relaxations from its two sides gave the structures before and after it. Those could stop at 0.05 eV/Å, so either may be a shelf and no true minimum.", "top_above_the_reactants_eV": {"rev-vdW-DF2": 0.85, "r²SCAN+rVV10": 0.97, "optB88-vdW": 0.89, "RPBE": 0.88, "range": "0.12 eV, 13% of their mean size (0.12 eV without RPBE)"}, "top_above_the_free_molecule_eV": {"rev-vdW-DF2": -1.22, "r²SCAN+rVV10": -1.13, "optB88-vdW": -1.1, "RPBE": 0.35, "range": "1.57 eV, 165% of their mean size (0.12 eV without RPBE)", "signs": "differ, but only by RPBE's"}, "reaction_energy_eV": {"rev-vdW-DF2": -0.4, "r²SCAN+rVV10": -0.47, "optB88-vdW": -0.44, "RPBE": -0.8, "range": "0.40 eV, 76% of their mean size (0.07 eV without RPBE)", "signs": "agree"}, "rates": {"about": "By transition-state theory, at kT/h over the highest in free energy of the top and the two sides, with no tunnelling, diffusion or count of equivalent paths. Where two fragments meet, a constant is per site, and is to be multiplied by both coverages. The adsorbate's atoms vibrate harmonically on a rigid slab, with imaginary modes and those under 50 cm⁻¹ raised to that, which understates the entropy of what is loosely bound.", "°C": [200, 300, 400], "forward": {"rev-vdW-DF2_zero_point_change_to_the_top_eV": -0.12, "rev-vdW-DF2_prefactor_over_the_top_at_300_°C_per_s": "1.1e+13", "log10_rate_constant_per_s": {"rev-vdW-DF2": [5.2, 6.6, 7.6], "r²SCAN+rVV10": [3.9, 5.6, 6.7], "optB88-vdW": [4.8, 6.2, 7.3], "RPBE": [4.9, 6.4, 7.4], "range": [1.3, 1.0, 0.9], "range_without_RPBE": [1.3, 1.0, 0.9]}}, "backward": {"rev-vdW-DF2_zero_point_change_to_the_top_eV": -0.11, "rev-vdW-DF2_prefactor_over_the_top_at_300_°C_per_s": "6.4e+12", "log10_rate_constant_per_s": {"rev-vdW-DF2": [0.6, 2.8, 4.4], "r²SCAN+rVV10": [-1.5, 1.1, 2.9], "optB88-vdW": [-0.3, 2.1, 3.7], "RPBE": [-4.0, -1.0, 1.1], "range": [4.6, 3.8, 3.3], "range_without_RPBE": [2.1, 1.7, 1.5]}}, "from_the_gas": {"about": "Of an ideal gas that is trapped at every collision, and then either leaves or takes this step, on 15 sites a nm².", "collisions_per_site_and_s_at_10_Pa": [4800.0, 4400.0, 4000.0], "log10_chance_per_collision": {"rev-vdW-DF2": [0.0, 0.0, 0.0], "r²SCAN+rVV10": [0.0, 0.0, 0.0], "optB88-vdW": [0.0, 0.0, 0.0], "RPBE": [-7.7, -7.1, -6.6], "range": [7.7, 7.1, 6.6], "range_without_RPBE": [0.0, 0.0, 0.0]}}}, "in_rev-vdW-DF2": {"apart": {"SiH2I2*": "I to 2 Mo (×2); Si to 1 Si", "H*": "H to 2 Mo", "SiHI2*": "Si to 2 Mo; H to 1 Mo"}, "along_the_path": {"before": {"eV_against_the_top_on_the_structures_mesh": -0.84, "parting_Si2–H3_Å": 1.5, "bonded": "I to 2 Mo (×2); Si to 1 Si"}, "top": {"eV_against_the_top_on_the_structures_mesh": 0.0, "parting_Si2–H3_Å": 1.99, "bonded": "I to 2 Mo (×2); Si to 1 Si; H to 1 Si"}, "after": {"eV_against_the_top_on_the_structures_mesh": -1.55, "parting_Si2–H3_Å": 5.4, "bonded": "I to 2 Mo (×2); Si to 3 Mo and 3 Si; H to 1 Si"}}, "at_the_top": {"bonds_to_the_slab_Å": {"I1–Mo(s)": [2.83, 2.85], "Si2–Si(s)": [2.41], "H3–Si(s)": [1.72], "I5–Mo(s)": [2.83, 2.85]}, "own_bonds_Å": {"I1–Si2": 2.79, "Si2–H4": 1.53, "Si2–I5": 2.88}, "bader_charge_e": -0.71, "bader_charges_e": {"I1": -0.32, "Si2": 0.94, "H3": -0.38, "H4": -0.63, "I5": -0.33}, "work_function_eV": {"clean": 4.92, "with_it": 4.41}, "d_band_centre_of_the_bonded_atoms_when_clean_eV": -0.32, "largest_move_of_a_slab_atom_Å": 0.17, "wavenumbers_cm-1": "716i 51 78 81 90 111 114 151 177 238 485 706 717 939 1926", "structure_Å": "I1 0.00 0.00 1.52; Si2 -1.82 2.12 1.49; H3 -0.11 3.13 1.38; H4 -2.73 1.17 2.28; I5 -4.12 3.84 1.56; Mo(s) 0.62 1.18 -0.98; Mo(s) -1.25 -0.76 -0.92; Si(s) -2.12 1.94 -0.90; Si(s) 0.99 3.57 0.12; Mo(s) -3.03 4.64 -0.93; Mo(s) -4.87 2.63 -0.91"}}, "notes": ["Past the top further bonds part, to give SiH* + H* + 2 I*, so the path doesn't end at the equation's products, and any backward rate follows only from detailed balance."], "doubts": ["Some of these results are doubtful; see the notes after them."], "notes_on_the_results": {"doubts": ["On PET-MAD the molecule broke as it landed in 35 of 112 tries, so it probably also has a faster way to split than this one."]}, "run_times": ["a search for a fragment's poses with the learned potential PET-MAD (59 atoms): 610 s on 16 vCPUs (AMD EPYC).", "a search for a step's saddles with the learned potential PET-MAD (59 atoms): 1,278 s on 16 vCPUs (Intel Xeon).", "rev-vdW-DF2 search for a saddle and its ends in our DFT code, with the learned potential PET-MAD choosing the steps (59 atoms): 543 s on 16 vCPUs (AMD EPYC).", "rev-vdW-DF2 relaxation of a slab in our DFT code (54 atoms): 20 s on 16 vCPUs (AMD EPYC).", "rev-vdW-DF2 single point on a slab in our DFT code, with a search for lower electronic states, 3 runs (54 to 59 atoms): 14 to 193 s each on 16 vCPUs (AMD EPYC, Intel Xeon).", "r²SCAN+rVV10 single point on a slab in our DFT code, with a search for lower electronic states, 2 runs (54 to 59 atoms): 105 to 307 s each on 16 vCPUs (Intel Xeon).", "optB88-vdW single point on a slab in our DFT code, with a search for lower electronic states, 2 runs (54 to 59 atoms): 19 to 84 s each on 16 vCPUs (AMD EPYC).", "RPBE single point on a slab in our DFT code, with a search for lower electronic states, 2 runs (54 to 59 atoms): 16 to 26 s each on 16 vCPUs (AMD EPYC).", "searches for saddles and their ends with a learned potential, and not DFT (59 atoms): 20 s on one shared H100.", "rev-vdW-DF2 force constants of an adsorbate by finite differences in our DFT code (59 atoms): 498 s on 16 vCPUs (Intel Xeon)."]}